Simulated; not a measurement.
{"formula": "Sr2BiAlTe5", "space_group": "Cmc2_1", "property": "spontaneous polarisation and its reversal", "method": {"name": "r²SCAN+rVV10, with a search for a non-polar structure from which the Berry phase could be followed, at 0 K", "program": "The DFT code, with our own scripts for that search", "known_error": "In our tests on eight crystals a second program repeated the reference's energy within about 4 meV per atom, but those references all had sound paths to their crystals, and lay less than 200 meV per atom above them."}, "notes": ["The reference was relaxed with its symmetry held, and is given with its own axes, origin and order of sites.", "The search went on to far references, which take a large shear, or a shift of over 1.2 Å for some atom or 0.56 Å as a root mean square.", "Of three far references that were found, DFT was given only the two that a learned potential, PET-OMat, chose after relaxing each itself. No value here is the potential's.", "References were sought only in the crystal's primitive cell. An antipolar order that needs a larger cell wasn't tried, and could lie far lower, even below the crystal.", "The values leave out spin–orbit coupling.", "The remaining notes are on the crystal's structure and ground state.", "Without spin–orbit coupling, the gap in r²SCAN+rVV10 of a compound of Pb, Bi or Po can be far wider than the real one, as it is in PbTe and Bi₂Te₃.", "With spin–orbit coupling a gap in r²SCAN+rVV10 is usually too narrow, so it needn't be nearer the real one than the gap without."], "caution": "Some of these results are doubtful; see the notes after them.", "values": {"spontaneous_polarisation_μC_per_cm2": null, "switching_barrier_upper_bound_meV_per_atom": null, "polar_well_depth_upper_bound_meV_per_atom": null, "ideal_switching_field_upper_bound_MV_per_cm": null, "reference_energy_above_the_crystal_meV_per_atom": 132, "reference_structure": {"space_group": "Cmcm", "cell": {"a": 4.579, "b": 20.716, "c": 12.922}, "sites": [["Sr", "8f", 0, 0.4007, 0.0604], ["Bi", "4c", 0, 0.7303, 0.25], ["Al", "4c", 0, 0.1031, 0.25], ["Te", "4a", 0, 0, 0], ["Te", "4c", 0, 0.5388, 0.25], ["Te", "4c", 0, 0.8682, 0.25], ["Te", "8f", 0, 0.1917, 0.0936]]}}, "structure": {"cell": {"a": 4.393, "b": 19.817, "c": 13.879}, "sites": [["Sr", "4a", 0, 0.1132, 0], ["Sr", "4a", 0, 0.1248, 0.356], ["Bi", "4a", 0, 0.2058, 0.6531], ["Al", "4a", 0, 0.4417, 0.2587], ["Te", "4a", 0, 0.0371, 0.6514], ["Te", "4a", 0, 0.2856, 0.9996], ["Te", "4a", 0, 0.3151, 0.3192], ["Te", "4a", 0, 0.3555, 0.6765], ["Te", "4a", 0, 0.4943, 0.9198]], "relaxed_in": "r²SCAN+rVV10", "starting_structure": "a calculated one from the Alexandria database"}, "ground_state": {"method": "r²SCAN+rVV10", "program": "dft", "energy_above_hull_meV_per_atom": 17, "magnetic_order": "none"}, "notes_on_the_results": {"notes": ["No polarisation or barrier is given. The reference is a non-polar structure halfway to the reversed crystal, but it has no gap, or one under 0.15 eV, in r²SCAN+rVV10 (whose gaps are usually too narrow). Each atom is taken straight to a nearby place of its kind in the reversed copy, so routes on which a group turns far, and most on which layers slide, aren't tried.", "With no path to it, a reference this high says little of how firmly the crystal is polar, and no depth is given for the polar well.", "A far one, in space group C2/c, lies 236 meV per atom above the crystal. It gives no polarisation, since it has no gap, or one under 0.15 eV, in r²SCAN+rVV10 (whose gaps are usually too narrow).", "A far one, in space group C2/c, lies 310 meV per atom above the crystal. It gives no polarisation, since it has no gap, or one under 0.15 eV, in r²SCAN+rVV10 (whose gaps are usually too narrow)."]}, "run_times": {"this_property": ["r²SCAN+rVV10 relaxation, 7 runs (18 atoms): from 29 s (20 k-points, 12 steps) to 56 s (160 k-points, 6 steps) on 16 vCPUs (AMD EPYC), summing to 4.5 min.", "r²SCAN+rVV10 single point, 3 runs (18 atoms): from 17 s (192 k-points) to 33 s (160 k-points) on 16 vCPUs (AMD EPYC), summing to 77 s.", "The learned potential PET-OMat, screening of polarisation-switching paths (18 atoms, 3 paths): 20 s on 4 vCPUs (AMD EPYC).", "Together these used 94 vCPU-minutes."]}}